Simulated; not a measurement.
{"formula": "Cs2AgBiBr6", "space_group": "Fm-3m", "property": "the electronic and static permittivities, Born charges and optical vibrations at Γ", "method": {"name": "the dielectric response, starting from the crystal as relaxed in BLYP", "program": "our DFT code", "run_in": "BLYP", "as_run": ["Our DFT code calculated the response to a field and the vibrations at Γ by perturbation theory in BLYP, for the relaxed crystal."], "by_quantity": ["birefringence: BLYP, of the electrons alone, at long wavelengths; in size", "refractive index: BLYP, of the electrons alone, at long wavelengths"], "in_general": "Perturbation theory gives the electronic permittivity and, except in most magnets, the Born charges. Where it can't take the ground state's functional, another stands in. Harmonic vibrations give the ions' part. Against measurements, r²SCAN's electronic permittivity was typically 5% off (HSE06's 2%), at worst 31% high or 66% low, and the top frequency 3%. Across 120 crystals, r²SCAN's static permittivity was typically 4% off below 20, and 21% above. Our DFT code gives the electrons' response and force constants. A repeat uses VASP. Our own scripts take slopes where runs give only forces or Berry phases, impose symmetry and sum rules, find the modes, and apply Gonze and Lee's formulas."}, "notes": ["Our DFT code calculated the response to a field and the vibrations at Γ by perturbation theory in BLYP, for the relaxed crystal."], "caution": "Some of these results are doubtful; see the notes after them.", "values": {"electronic_permittivity": 4.56, "static_permittivity": null, "refractive_index": 2.135, "birefringence": 0, "lowest_optical_vibration_at_Γ_in_cm⁻¹": -20, "highest_vibration_at_Γ_without_the_longitudinal_shift_in_cm⁻¹": 149, "highest_vibration_at_Γ_with_the_longitudinal_shift_in_cm⁻¹": 149}, "structure": {"cell": {"a": 11.771}, "sites": [["Cs", "8c", 0.25, 0.25, 0.25], ["Ag", "4a", 0, 0, 0], ["Bi", "4b", 0.5, 0.5, 0.5], ["Br", "24e", 0.2507, 0, 0]], "relaxed_in": "BLYP", "starting_structure": "a calculated one from the Materials Project"}, "notes_on_the_results": {"notes": ["Electronic permittivity ε∞, with the ions held: 4.56. Well below the gap and above the vibrations, the mean gives a refractive index of 2.135.", "Born charges in e, as means over directions: Cs +1.33, Ag +2.07, Bi +4.66, Br −1.56 (principal values −3.19, −0.75 and −0.75).", "The static permittivity is too unsure to count as a result. A vibration at Γ is imaginary, at 20i cm⁻¹, so in BLYP the crystal would distort, unless zero-point motion or heat holds it. The ions' response holds only at a minimum. Moving the atoms along the vibration at 20i cm⁻¹ would lower the space group to I4/m, R-3 or C2/m, or further, depending on how its components are combined. As calculated, the static permittivity would be 25.7.", "Optical vibrations at Γ, without the longitudinal shift, in cm⁻¹: 20i (×3), 24* (×3), 26 (×3), 35 (×3), 41* (×3), 62 (×3), 73* (×3), 104 (×2), 112* (×3), 149. Those marked * are infrared-active. The lowest one's kinetic energy is 100% Br, and the highest one's 100% Br. With the field that a long polar wave brings, the highest frequency in any direction is 149 cm⁻¹."], "on_the_method": {"caveats": ["The static permittivity is too unsure to count as a result. A vibration at Γ is imaginary, at 20i cm⁻¹, so in BLYP the crystal would distort, unless zero-point motion or heat holds it."]}}, "run_times": {"this_calculation": ["Our DFT code, BLYP DFPT Γ-point phonons, permittivity and Born charges with their ground state (10 atoms, 4×4×4 k-mesh, 4×4×4 k-mesh for the field's response in a reduced basis): 48 s on 16 vCPUs (AMD EPYC)."]}}